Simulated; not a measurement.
{"formula": "K2MnCl6", "space_group": "Fm-3m", "property": "phonon spectrum", "method": {"name": "harmonic phonons by finite displacements in r²SCAN+U", "program": "The DFT code for the forces and phonopy 4.13 for the interpolation, with our own scripts for the force constants and sums", "known_error": "In our tests of r²SCAN on magnetic insulators, mostly with a U, the highest optical frequency at Γ, without any longitudinal shift, was typically 1% from the measured one and at worst 35% (17 crystals), and the entropy, which lacks the spins' part, up to 22% too low (4)."}, "notes": ["The force constants are from frozen waves at 4 distinct wavevectors, on a superlattice that is at least 13 Å across.", "Its magnetic state has less symmetry than its space group, as has any distortion that comes with it, which can split modes, and where it makes two kinds of one named point, the softer is listed.", "The LO–TO splitting is from Born charges and ε∞ found by perturbation theory with PBEsol+U, on the crystal as relaxed in PBEsol+U, with a U of 3.9 eV on Mn, so the longitudinal modes and the highest frequency are less sure than the rest.", "The optical frequencies at Γ are without the shift of the longitudinal modes.", "The sums over the modes are given whether or not the crystal survives to each temperature, and leave out anharmonicity, thermal expansion and the spins' part.", "An instability between the calculated wavevectors could be missed, as could a weak one to a uniform strain.", "The Debye temperature is that of a Debye spectrum with the same mean frequency, and can lie far from the usual one, which rests on the sound waves.", "The dispersion's lines are in the reciprocal axes of the conventional cell, and run from Γ up to the wave that doubles the primitive cell. A point with * is interpolated, which is least sure for the lowest branches, and can make a real mode imaginary. At ζ = 0 the longitudinal modes have their shift for that direction. The moments make some equivalent directions unlike. Each line is only one of those, and its indices don't say which.", "The remaining notes are on the crystal's structure and ground state.", "In our tests on five chlorides and bromides, the gap in r²SCAN with a U was up to 1.5 eV too narrow.", "r²SCAN+U can choose the wrong magnetic order, or give one to a crystal that really has none."], "caution": "Some of these results are doubtful; see the notes after them.", "values": {"has_imaginary_modes": null, "highest_frequency_cm-1": 373, "optical_frequencies_at_gamma_cm-1": [15, 17, 17, 77, 77, 77, 78, 78, 78, 126, 127, 127, 183, 183, 183, 203, 203, 203, 241, 241, 298, 352, 352, 352], "highest_longitudinal_frequency_at_gamma_cm-1": 366, "frequencies_at_zone_boundary_cm-1": {"X": [18, 54, 54, 58, 58, 69, 77, 79, 79, 83, 83, 108, 128, 129, 129, 171, 171, 184, 198, 199, 199, 242, 259, 290, 348, 349, 349], "L": [36, 36, 47, 47, 49, 77, 78, 78, 79, 79, 80, 97, 119, 133, 133, 177, 177, 180, 196, 196, 207, 248, 248, 292, 339, 339, 373]}, "dispersion_cm-1": {"(ζ, 0, 0)": {"ζ = 0": [0, 0, 0, 15, 17, 17, 77, 77, 77, 78, 78, 105, 126, 127, 127, 183, 183, 183, 203, 203, 203, 241, 241, 298, 352, 352, 366], "ζ = 1/2*": [18, 35, 35, 47, 47, 53, 73, 74, 74, 83, 83, 106, 127, 128, 128, 178, 178, 184, 200, 201, 201, 241, 251, 294, 350, 351, 358], "ζ = 1": [18, 54, 54, 58, 58, 69, 77, 79, 79, 83, 83, 108, 128, 129, 129, 171, 171, 184, 198, 199, 199, 242, 259, 290, 348, 349, 349]}, "(ζ, ζ, 0)": {"ζ = 0": [0, 0, 0, 15, 17, 17, 77, 77, 77, 78, 78, 105, 126, 127, 127, 183, 183, 183, 203, 203, 203, 241, 241, 298, 352, 352, 366], "ζ = 1/2*": [36, 45, 47, 49, 50, 67, 73, 73, 81, 84, 84, 98, 124, 128, 133, 177, 178, 179, 196, 200, 203, 247, 248, 292, 339, 349, 365], "ζ = 1": [18, 54, 54, 58, 58, 69, 77, 79, 79, 83, 83, 108, 128, 129, 129, 171, 171, 184, 198, 199, 199, 242, 259, 290, 348, 349, 349]}, "(ζ, ζ, ζ)": {"ζ = 0": [0, 0, 0, 15, 17, 17, 77, 77, 77, 78, 78, 105, 126, 127, 127, 183, 183, 183, 203, 203, 203, 241, 241, 298, 352, 352, 366], "ζ = 1/4*": [25, 25, 35, 35, 36, 52, 76, 76, 78, 80, 80, 102, 123, 129, 130, 180, 180, 181, 199, 199, 205, 244, 244, 295, 346, 346, 370], "ζ = 1/2": [36, 36, 47, 47, 49, 77, 78, 78, 79, 79, 80, 97, 119, 133, 133, 177, 177, 180, 196, 196, 207, 248, 248, 292, 339, 339, 373]}}, "density_of_states": {"bin_width_cm-1": 20, "percent_of_modes": [0, 6, 13, 15, 9, 2, 11, 0, 8, 10, 4, 0, 7, 0, 4, 0, 1, 8, 2]}, "mean_frequency_cm-1": 153, "mean_frequency_by_element_cm-1": {"K": 79, "Mn": 256, "Cl": 161}, "debye_temperature_of_the_mean_frequency_K": 294, "widest_gap_cm-1": 41, "branch_groups": [{"branches": 12, "range_cm-1": [0, 108], "kinetic_energy_percent": {"K": 50, "Cl": 45}}, {"branches": 3, "range_cm-1": [119, 133], "kinetic_energy_percent": {"Cl": 99}}, {"branches": 3, "range_cm-1": [171, 185], "kinetic_energy_percent": {"Cl": 100}}, {"branches": 3, "range_cm-1": [196, 207], "kinetic_energy_percent": {"Cl": 82, "Mn": 18}}, {"branches": 2, "range_cm-1": [241, 259], "kinetic_energy_percent": {"Cl": 99}}, {"branches": 1, "range_cm-1": [290, 298], "kinetic_energy_percent": {"Cl": 100}}, {"branches": 3, "range_cm-1": [339, 373], "kinetic_energy_percent": {"Mn": 59, "Cl": 41}}], "zero_point_energy_meV_per_atom": 28.5, "vibrational_free_energy_meV_per_atom": {"50 K": 27, "100 K": 21, "200 K": -3, "298 K": -39, "600 K": -190, "1000 K": -450}, "vibrational_entropy_J_per_K_mol_atoms": {"50 K": 6.9, "100 K": 16.2, "200 K": 29.9, "298 K": 39.0, "600 K": 55.9, "1000 K": 68.5}, "isochoric_heat_capacity_J_per_K_mol_atoms": {"50 K": 10.1, "100 K": 16.9, "200 K": 22.0, "298 K": 23.5, "600 K": 24.6, "1000 K": 24.8}, "isochoric_specific_heat_at_298_K_J_per_g_K": 0.611, "mean_on_site_force_constant_N_per_m": {"K": 15, "Mn": 261, "Cl": 71}, "rms_displacement_along_one_axis_at_298_K_Å": null, "rms_displacement_along_one_axis_at_0_K_Å": null}, "structure": {"cell": {"a": 9.711}, "sites": [["K", "8c", 0.25, 0.25, 0.25], ["Mn", "4a", 0, 0, 0], ["Cl", "24e", 0.2359, 0, 0]], "relaxed_in": "r²SCAN+U (U = 1.7 eV on Mn)", "starting_structure": "a measured one from the Crystallography Open Database"}, "ground_state": {"method": "r²SCAN+U", "program": "dft", "energy_above_hull_meV_per_atom": 0, "magnetic_order": "antiferromagnetic"}, "notes_on_the_results": {"notes": ["The zone's boundary is listed only where a wave doubles the cell. The softest mode there has 100% of its kinetic energy on Cl, and moves the atoms mostly across the wavevector. Cl moves furthest.", "A mode at Γ or on the zone's boundary is too soft, beside the calculation's noise, to be sure of its frequency or that it's real, so the displacements are unsettled and may be far off, and the sums at 50 to 200 K are less sure than the rest.", "The forces are those of its calculated antiferromagnetic order at 0 K."]}, "run_times": {"this_property": ["r²SCAN+U single point (18 atoms, 64 k-points, spin-polarised): 30 s on 4 vCPUs (AMD EPYC).", "r²SCAN+U single point, 25 runs (spin-polarised): from 17 s (18 atoms, 64 k-points) to 60 s (36 atoms, 32 k-points) on 16 vCPUs, summing to 14 min.", "PBEsol+U single point, 3 runs (18 atoms, spin-polarised): from 16 s (36 k-points) to 28 s (128 k-points) on 4 vCPUs (AMD EPYC), summing to 65 s.", "PBEsol+U relaxation (18 atoms, 36 k-points, spin-polarised, 5 steps): 9 s on 16 vCPUs (AMD EPYC).", "PBEsol+U single point with band energies (18 atoms, 96 k-points, bands at 39 k-points, spin-polarised): 12 s on 16 vCPUs (AMD EPYC).", "PBEsol+U single point with band energies (18 atoms, 96 k-points, bands at 6 k-points, spin-polarised): 26 s on 4 vCPUs (AMD EPYC).", "PBEsol+U DFPT permittivity and Born charges with their ground state (18 atoms, 96 k-points, 384-point k-mesh for the field's response in a reduced basis, spin-polarised): 3.6 min on 16 vCPUs (AMD EPYC).", "phonopy, phonon spectrum and thermal properties from given force constants (9 atoms): 2 s on 4 vCPUs (Intel Xeon).", "phonopy, phonon density of states from given force constants (9 atoms): 2 s on 4 vCPUs (Intel Xeon).", "phonopy, phonon dispersion from given force constants (9 atoms): 2 s on 4 vCPUs (Intel Xeon).", "Together these used 4.9 vCPU-hours."]}}